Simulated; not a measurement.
{"formula": "Co3CuN", "space_group": "Pm-3m", "property": "surface energy and work function", "of": {"face": "(1 1 0)", "termination": "half a plane of Co, with CoCuN at 1.32 Å beneath it as cut"}, "method": {"name": "r²SCAN on a slab", "program": "dft", "known_error": "In our r²SCAN tests on four faces of Fe and Ni, work functions were 0.25 to 1.0 eV too low, and Fe's mean surface energy matched measurement; other magnets' are untested."}, "notes": ["The slab was started in the crystal's magnetic order, and no other was tried at the face.", "The surface stress is rough: in our test on one face of a metal, it went from 0.8 to 1.9 N/m with the mesh and the thickness.", "The moments are sizes, for each element's outermost atoms, however deep those lie. Each is within a sphere whose radius is about 0.4 of its atom's shortest bond, so a change in that bond at the face changes the value by that alone.", "The cut leaves half of one plane on each side, and a face that ends in a whole plane can have very different values.", "The cut breaks 30.6 Co–Co (2.63 Å), 30.6 Co–Cu (2.63 Å) and 10.2 Co–N (1.86 Å) bonds per nm², for the two new faces together.", "The slab is bare and stoichiometric. A learned potential (PET-OMat) chose its cut and starting positions, from which r²SCAN relaxed it. A reconstruction may have been missed, and no other thickness was tried.", "The remaining notes are on the crystal's structure and ground state.", "r²SCAN can give a metal moments that are too large, or that the real one lacks, and can choose the wrong order.", "r²SCAN puts the magnetic metals Cr, Fe and Co too low in energy beside many of their compounds, so this crystal's energy above the hull may be too high."], "structure": {"cell": {"a": 3.722}, "sites": [["Co", "3c", 0, 0.5, 0.5], ["Cu", "1a", 0, 0, 0], ["N", "1b", 0.5, 0.5, 0.5]], "relaxed_in": "r²SCAN", "starting_structure": "a calculated one from the Materials Cloud three-dimensional crystals database, as copied in the data set Massive Atomic Diversity", "slab": {"atoms": 40, "thickness_A": 10.5, "surface_cell": {"a": 5.26, "b": 7.44, "gamma": 90.0}}}, "values": {"surface_energy_J_per_m2": 2.19, "work_function_eV": 4.57, "tensile_surface_stress_averaged_over_directions_N_per_m": 1.5, "outer_atoms_move_out_from_slab_middle_A": {"Co": -0.15}, "moment_within_spheres_of_topmost_atoms_μB": {"Co": 1.87}, "their_moment_within_spheres_in_the_crystal_μB": {"Co": 1.57}}, "ground_state": {"method": "r²SCAN", "program": "dft", "energy_above_hull_meV_per_atom": 51, "magnetic_order": "ferromagnetic"}, "notes_on_the_results": {"notes": ["Another cut of this face gives 2.13 J/m², as the mean of its two sides."]}, "run_times": {"this_property": ["The learned potential PET-OMat, first guess at the structure, which DFT may not use (5 atoms): 14 s on 4 vCPUs (AMD EPYC).", "The learned potential PET-OMat, screening and relaxations of candidate slabs, 3 runs (at most 96 atoms): from 35 s (1 face) to 1.9 min (7 faces) on 16 vCPUs, summing to 3.2 min.", "r²SCAN relaxation in a fixed cell (15 atoms, 100 k-points, spin-polarised, cell with vacuum, 5 steps): 74 s on 4 vCPUs (AMD EPYC).", "r²SCAN relaxation in a fixed cell, 4 runs (spin-polarised, cell with vacuum): from 55 s (25 atoms, 49 k-points, 6 steps) to 5.9 min (50 atoms, 28 k-points, 7 steps) on 16 vCPUs (Intel Xeon), summing to 9.6 min.", "r²SCAN single point, 5 runs (spin-polarised): from 29 s (5 atoms, 4,050 k-points) to 3.2 min (10 atoms, 2,046 k-points) on 4 vCPUs, summing to 11 min.", "r²SCAN single point, 5 runs (spin-polarised): from 52 s (20 atoms, 165 k-points, cell with vacuum) to 8.3 min (50 atoms, 66 k-points, cell with vacuum) on 16 vCPUs, summing to 15 min.", "Together these used 8.2 vCPU-hours.", "These runs were for 5 cuts of its faces together."]}}